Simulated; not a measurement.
{"formula": "Sr2ZrIr4Ge3", "space_group": "P-4m2", "property": "relaxed structure and formation energy", "method": {"name": "r²SCAN", "program": "our DFT code", "known_error": "On alloys and other crystals with few anions or none in our tests, it missed measured formation enthalpies by 0.05 eV per atom and volumes by 1.5% on average. Its competing phases and elements may have used any of our builds. Put on one zero, their energies agreed within 0.13 meV per atom in nine of ten, but about one magnetic run in fifty ended in another state."}, "notes": ["A learned potential took the relaxation's first steps, and DFT finished it. No distortion of lower symmetry was looked for, except any that an order of spins or orbitals brings, so the crystal may be unstable against one.", "The values with spin–orbit coupling rest on a further run, with no atom moved. All the others leave it out. In our tests on six compounds, our DFT code and VASP differed by 0.01 eV per atom on average in the coupling's effect on the formation energy.", "The hull is built from a list of measured and predicted phases of these elements, in the same method. Most of those were relaxed by a learned potential and then loosely by DFT, which in a few left the potential's cell as it was.", "In our tests the cohesive energies of 22 transition metals missed by 0.4 eV per atom on average, and a compound carries its elements' errors in proportion.", "The states at the Fermi level are averaged over about 0.1 eV.", "A label such as Ir1 counts that element's sites, in the structure's order.", "Our list of phases has no other structure of this formula, so none was compared."], "values": {"formation_energy_eV_per_atom": -0.73, "energy_above_hull_meV_per_atom": 37, "cohesive_energy_eV_per_atom": 5.67, "band_gap_eV": 0.0, "states_at_fermi_level_per_eV_per_atom": 0.48, "unenhanced_sommerfeld_coefficient_mJ_per_K2_per_mol_of_atoms": 1.14, "density_g_per_cm3": 10.62, "volume_Å3_per_atom": 19.59, "magnetic_order": "none", "formation_energy_with_spin_orbit_eV_per_atom": -0.712, "band_gap_with_spin_orbit_eV": 0.0, "states_at_fermi_level_with_spin_orbit_per_eV_per_atom": 0.48, "dimensions_of_bonding": 3, "is_polar": false, "nearest_neighbours_Å": {"Ir–Ge": 2.49, "Zr–Ir": 2.63, "Sr–Ge": 3.24}, "neighbours": {"Sr": "6 Ge (4 at 3.24 and 2 at 3.59 Å), 8 Ir (4 at 3.27 and 4 at 3.33 Å) and 2 Zr at 3.59 Å [1 more Ge at 3.90 Å]", "Zr": "4 Ir at 2.63 Å, 4 Ge at 2.99 Å and 4 Sr at 3.59 Å [distorted cuboctahedron]", "Ir1 and Ir2": "4 Ge at 2.49 Å, 4 Ir at 2.99 Å and 4 Sr at 3.33 Å", "Ir3": "3 Ge (1 at 2.59 and 2 at 2.63 Å), 2 Zr at 2.63 Å and 4 Sr at 3.27 Å", "Ge1": "4 Ir at 2.63 Å, 4 Zr at 2.99 Å and 4 Sr at 3.59 Å [distorted cuboctahedron]", "Ge2": "5 Ir (4 at 2.49 and 1 at 2.59 Å) and 4 Sr at 3.24 Å"}, "shortest_distances_of_other_pairs_Å": {"Ge–Ge": 3.99}, "lowest_mixture_of_other_formulas": [{"formula": "Sr3Ir4Ge4", "space_group": "I-43m", "share_of_atoms": 0.677, "formation_energy_eV_per_atom": -0.707, "structure_is_by_analogy": true}, {"formula": "ZrIr2", "space_group": "I4_1/amd", "share_of_atoms": 0.162, "formation_energy_eV_per_atom": -0.863, "structure_is_from": "Alexandria"}, {"formula": "ZrIrGe", "space_group": "Pnma", "share_of_atoms": 0.139, "formation_energy_eV_per_atom": -0.968, "structure_is_from": "the Materials Project"}, {"formula": "Sr2Ge", "space_group": "Pnma", "share_of_atoms": 0.023, "formation_energy_eV_per_atom": -0.649, "structure_is_from": "the Materials Project"}], "energy_above_that_mixture_meV_per_atom": 37}, "structure": {"cell": {"a": 4.229, "c": 10.953}, "sites": [["Sr", "2g", 0, 0.5, 0.2647], ["Zr", "1a", 0, 0, 0], ["Ir", "1c", 0.5, 0.5, 0.5], ["Ir", "1d", 0, 0, 0.5], ["Ir", "2g", 0, 0.5, 0.857], ["Ge", "1b", 0.5, 0.5, 0], ["Ge", "2g", 0, 0.5, 0.6206]], "relaxed_in": "r²SCAN", "before_relaxation": {"source": "a calculated one from the Alexandria database", "space_group": "P-4m2", "cell": {"a": 4.257, "c": 11.061}, "sites": [["Sr", "2g", 0, 0.5, 0.2643], ["Zr", "1a", 0, 0, 0], ["Ir", "1c", 0.5, 0.5, 0.5], ["Ir", "1d", 0, 0, 0.5], ["Ir", "2g", 0, 0.5, 0.8558], ["Ge", "1b", 0.5, 0.5, 0], ["Ge", "2g", 0, 0.5, 0.6215]]}}, "notes_on_the_results": {"notes": ["The formation energy is relative to fcc Sr (ferromagnetic in r²SCAN, unlike the real metal; the moments lower that metal by about 8 meV per Sr atom), ω-Zr (lower in r²SCAN than its usual form), fcc Ir and diamond Ge.", "No lower state came from starting with parallel or opposed spins."]}, "run_times": {"relaxation_and_ground_state": ["The learned potential PET-MAD, first guess at the structure, which DFT may not use (10 atoms): 11 s on 4 vCPUs (AMD EPYC).", "Our DFT code, r²SCAN single point, 8 runs (10 atoms): from 10 s (216 k-points, light settings) to 33 s (432 k-points) on 4 vCPUs, summing to 2.6 min.", "Our DFT code, r²SCAN single point, 4 runs (20 atoms, spin-polarised, light settings): from 16 s (98 k-points) to 47 s (108 k-points) on 16 vCPUs, summing to 2.0 min.", "Our DFT code, r²SCAN relaxation (10 atoms, 196 k-points, 5 steps): 11 s on 16 vCPUs (AMD EPYC).", "Our DFT code, r²SCAN single point with band energies (10 atoms, 256 k-points, bands at 130 k-points): 46 s on 16 vCPUs (Intel Xeon).", "Our DFT code, r²SCAN single point with density of states (10 atoms, 147 k-points, 1,176-point k-mesh for the density of states): 13 s on 16 vCPUs (AMD EPYC).", "Our DFT code, r²SCAN+SOC single point with density of states (10 atoms, 147 k-points, 1,176-point k-mesh for the density of states): 62 s on 16 vCPUs (Intel Xeon).", "Together these used 79 vCPU-minutes."]}}